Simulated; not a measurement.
{"formula": "HfNb3Fe8", "space_group": "P3m1", "property": "relaxed structure and formation energy", "method": {"name": "r²SCAN", "program": "dft", "known_error": "On magnetic metals in our tests, it missed measured formation enthalpies by 0.08 eV per atom and volumes by 2% on average. Its competing phases and elements may have used any of our builds. Put on one zero, their energies agreed within 0.13 meV per atom in nine of ten, but about one magnetic run in fifty ended in another state."}, "notes": ["A learned potential took the relaxation's first steps, and DFT finished it. No distortion of lower symmetry was looked for, except any that an order of spins or orbitals brings, so the crystal may be unstable against one.", "The values with spin–orbit coupling rest on a further run, with no atom moved and the spins started along c. All the others leave it out.", "The hull is built from a list of measured and predicted phases of these elements, in the same method. Most of those were relaxed by a learned potential and then loosely by DFT, which in a few left the potential's cell as it was.", "In our tests the cohesive energies of 22 transition metals missed by 0.4 eV per atom on average, and a compound carries its elements' errors in proportion.", "The states at the Fermi level are averaged over about 0.1 eV.", "A label such as Nb1 counts that element's sites, in the structure's order.", "The formation energy is relative to hcp Hf, bcc Nb and ferromagnetic bcc Fe.", "Our list of phases has no other structure of this formula, so none was compared.", "r²SCAN puts the magnetic metals Cr, Fe and Co too low in energy beside many of their compounds, so one that has been made can seem unstable, most of all where that element is among its competing phases. In our tests, the formation energies of CoSb, Co₂P, Zr₂Co, HfCo₂, FeGe, FeSi and Cr₃Si lay about 0.1 to 0.2 eV per atom above measured ones, but those of Pt's alloys with Cr or Fe (CrPt₃, FePt, FePt₃ and Fe₃Pt) lay about as far below.", "A non-collinear magnetic order, of which none was calculated, may be lower.", "r²SCAN can give a metal moments that are too large, or that the real one lacks, and can choose the wrong order."], "structure": {"cell": {"a": 4.908, "c": 8.009}, "sites": [["Hf", "1a", 0, 0, 0], ["Nb", "1a", 0, 0, 0.3858], ["Nb", "1b", "1/3", "2/3", 0.4958], ["Nb", "1b", "1/3", "2/3", 0.8747], ["Fe", "1c", "2/3", "1/3", 0.4376], ["Fe", "1c", "2/3", "1/3", 0.9385], ["Fe", "3d", 0.4982, 0.5018, 0.1888], ["Fe", "3d", 0.8351, 0.1649, 0.6877]], "relaxed_in": "r²SCAN", "before_relaxation": {"source": "a calculated one from the Alexandria database", "space_group": "P3m1", "cell": {"a": 4.852, "c": 7.906}, "sites": [["Hf", "1a", 0, 0, 0], ["Nb", "1a", 0, 0, 0.3793], ["Nb", "1b", "1/3", "2/3", 0.4955], ["Nb", "1b", "1/3", "2/3", 0.8671], ["Fe", "1c", "2/3", "1/3", 0.4384], ["Fe", "1c", "2/3", "1/3", 0.936], ["Fe", "3d", 0.4984, 0.5016, 0.1878], ["Fe", "3d", 0.8347, 0.1653, 0.6854]]}}, "values": {"formation_energy_eV_per_atom": -0.075, "energy_above_hull_meV_per_atom": 9, "cohesive_energy_eV_per_atom": 5.32, "band_gap_eV": 0.0, "states_at_fermi_level_per_eV_per_atom": 0.8, "unenhanced_sommerfeld_coefficient_mJ_per_K2_per_mol_of_atoms": 1.9, "density_g_per_cm3": 8.98, "volume_Å3_per_atom": 13.92, "magnetic_order": "ferrimagnetic", "kind_of_order_is_decided_in_this_method": true, "net_moment_μB_per_formula_unit": 16.79, "formation_energy_with_spin_orbit_eV_per_atom": -0.078, "band_gap_with_spin_orbit_eV": 0.0, "states_at_fermi_level_with_spin_orbit_per_eV_per_atom": 0.81, "dimensions_of_bonding": 3, "is_polar": true, "nearest_neighbours_Å": {"Fe–Fe": 2.43, "Nb–Fe": 2.79, "Hf–Fe": 2.87}, "neighbours": {"Hf": "12 Fe (3 at 2.87 and 9 at 2.88 Å) and 4 Nb (3 at 3.01 and 1 at 3.09 Å)", "Nb1": "12 Fe (3 at 2.79, 3 at 2.86 and 6 at 2.92 Å), 3 Nb at 2.97 Å and 1 Hf at 3.09 Å", "Nb2": "12 Fe (3 at 2.83, 3 at 2.87 and 6 at 2.90 Å) and 4 Nb (3 at 2.97 and 1 at 3.03 Å)", "Nb3": "12 Fe (6 at 2.87 and 6 at 2.88 Å), 3 Hf at 3.01 Å and 1 Nb at 3.03 Å", "Fe1": "6 Fe (3 at 2.45 and 3 at 2.46 Å) and 6 Nb (3 at 2.86 and 3 at 2.87 Å) [icosahedron]", "Fe2": "6 Fe (3 at 2.46 and 3 at 2.47 Å), 3 Hf at 2.88 Å and 3 Nb at 2.88 Å [icosahedron]", "Fe3": "6 Fe at 2.43 to 2.48 Å, 4 Nb (1 at 2.83, 1 at 2.88 and 2 at 2.92 Å) and 2 Hf at 2.88 Å [icosahedron]", "Fe4": "6 Fe at 2.43 to 2.48 Å, 5 Nb (1 at 2.79, 2 at 2.87 and 2 at 2.90 Å) and 1 Hf at 2.87 Å [icosahedron]"}, "lowest_mixture_of_other_formulas": [{"formula": "Nb6Fe7", "space_group": "R-3m", "share_of_atoms": 0.424, "formation_energy_eV_per_atom": -0.033, "structure_is_from": "the Materials Project"}, {"formula": "NbFe5", "space_group": "F-43m", "share_of_atoms": 0.326, "formation_energy_eV_per_atom": -0.019, "structure_is_from": "Alexandria"}, {"formula": "HfFe2", "space_group": "Fd-3m", "share_of_atoms": 0.25, "formation_energy_eV_per_atom": -0.256, "structure_is_from": "the Materials Project"}], "energy_above_that_mixture_meV_per_atom": 9}, "run_times": {"relaxation_and_ground_state": ["The learned potential PET-OMat, first guess at the structure, which DFT may not use (12 atoms): 11 s on 4 vCPUs (AMD EPYC).", "r²SCAN single point, 2 runs (12 atoms, spin-polarised): 32 s (75 k-points) and 91 s (320 k-points, light settings) on 4 vCPUs (AMD EPYC).", "r²SCAN relaxation, 3 runs (spin-polarised): from 26 s (12 atoms, 288 k-points, 6 steps) to 3.2 min (24 atoms, 128 k-points, 8 steps) on 16 vCPUs (AMD EPYC), summing to 4.1 min.", "r²SCAN single point, 9 runs (12 atoms, 320 k-points, light settings): from 20 s to 3.0 min (spin-polarised) on 4 vCPUs (AMD EPYC), summing to 8.1 min.", "r²SCAN single point, 15 runs (spin-polarised): from 12 s (12 atoms, 384 k-points, light settings) to 60 s (12 atoms, 320 k-points, light settings) on 16 vCPUs (AMD EPYC), summing to 9.3 min.", "r²SCAN single point with band energies (12 atoms, 600 k-points, bands at 161 k-points, spin-polarised): 44 s on 16 vCPUs (AMD EPYC).", "r²SCAN single point with density of states (12 atoms, 144 k-points, 1,152-point k-mesh for the density of states, spin-polarised): 24 s on 16 vCPUs (AMD EPYC).", "r²SCAN+SOC single point with density of states (12 atoms, 144 k-points, 1,152-point k-mesh for the density of states): 67 s on 16 vCPUs (AMD EPYC).", "Together these used 4.9 vCPU-hours."]}}